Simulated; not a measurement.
{"title": "On bare NiO(100), one Ni atom takes 2 Cl and then 2 py", "sort": "ligand addition", "process": "A model of a step in thermal atomic layer etching. Materials and reagents are varied systematically, so this pair needn't be a known or workable etch.", "surface": "bare NiO(100). The reacting atom is one of the top Ni atoms, chosen for its low coordination. It starts with 5 O as neighbours.", "notation": "Each energy is that of its equation's right side less the left, so it's negative where energy is released. What isn't in square brackets is a gas. py is pyridine.", "series": [{"series": "On oxides, a metal atom takes 2 Cl and then 2 py", "what_changes": "the surface", "here": "bare NiO(100)"}, {"series": "On the (100) face of a rock-salt oxide, a metal atom takes 2 Cl and then 2 py", "what_changes": "the compound", "here": "NiO"}, {"series": "On bare NiO(100), one Ni atom takes 2 Cl and then 2 of a neutral base", "what_changes": "the ligand", "here": "py"}, {"series": "On bare NiO(100), one Ni atom takes 2 Cl and then one py after another", "what_changes": "their number", "here": 2}], "method": {"slab": "The slab was cut from the crystal, at r²SCAN+rVV10's lattice, as a stoichiometric and nonpolar one whose ending the learned potential PET-MAD chose. Both its sides were relaxed in r²SCAN+rVV10 before its lowest atoms were held. Its ions start in high spin, in an antiferromagnetic order. The searches for lower electronic states keep that order, and no Hubbard U is used. For this record DFT relaxed all but the 64 held atoms of the slab's 160 (Ni₈₀O₈₀), in a periodic cell of 11.75 by 12.08 Å at 76° (1.38 nm²) that is 27.5 Å high.", "dft": "Plane-wave PAW DFT in our DFT code, with a cutoff of 570 eV (around which the plane waves fade out), the Γ point alone, Gaussian smearing of 0.02 eV and a dipole correction. Each gas is one molecule in a box, at the same cutoff. Structures were converged on r²SCAN+rVV10's own forces, to 0.03 eV/Å unless a doubt says otherwise, by our optimiser, in which a learned potential only chooses the next point. Each energy is then a single point with a search for lower electronic states, magnetic ones included. The values in HSE06-D3(BJ), rev-vdW-DF2, RPBE and ωB97M-V are such single points on r²SCAN+rVV10's structures, and not those methods' own minima or saddles. RPBE has no dispersion term, so can put a state that dispersion binds, as it does a large adsorbed molecule, far too high.", "search": "Each changed surface was searched with the potential PET-MAD-S 1.6, learned from r²SCAN without spin, with D3(BJ) added, in 480 to 720 relaxations from random starts, short hot dynamics, ligands placed anew, hops of anions and hops of protons. That potential was shown Mg in place of Ni, and Zn for the reacting atom. The lowest forms were then annealed and ranked again by a second learned potential, for further starts. Only forms in which every ligand is whole and bonded to the reacting atom, and no other metal atom has moved by over 1.6 Å, were counted. Those counts include a deeper search, from new starts and with more moves of anions, for the surface with 2 Cl and 1 py on its Ni atom and 2 H on its O atoms, the surface with 2 Cl and 2 py on its Ni atom and 2 H on its O atoms and the surface without its Ni atom and with 2 H in its place. Some of its starts had the Cl and OH where other ligands' searches had put them. The vacancy was also searched without the limit on moves, which gained 0.1 eV at most. Molecules' shapes and spins were searched with the learned potential OrbMol-v2. DFT relaxed the lowest one or few of each, and its own lowest is given. A lower form may exist.", "crystal": "The bulk crystal is NiO in the space group Fm-3m, relaxed in r²SCAN+rVV10, with a 8×8×8 mesh of k-points. It starts as an antiferromagnet, and its largest moment in μB ends at 1.7 in HSE06-D3(BJ), 1.4 in RPBE, 1.3 in rev-vdW-DF2, 1.6 in r²SCAN+rVV10 and 1.7 in ωB97M-V."}, "known_errors": ["This sort of step hasn't been checked against measurements on surfaces.", "A search with twice the effort and another seed led DFT to a form of one of the changed surfaces over 0.1 eV lower in 11 of 46 repeated cases (by up to 1.33 eV). Those repeats were made without any deeper search. On halides, slabs with 1.5 to 2.1 times the atoms changed 12 cases' energies by 0.076 eV on average (2.1% of their mean size), and by at most 0.22. VASP, on the same structures and where it found the same total moments, changed 26 cases' energies by 0.035 eV on average (1.3% of their mean size), and by at most 0.18. A finer k-mesh changed 24 cases' energies by 0.007 eV on average (0.2% of their mean size), and by at most 0.08.", "With two or more ligands on the atom, one search alone can miss a far lower form. ", "Molecules and crystals passed our check of the changes between like cases, against measured or tabulated enthalpies, which include the vibrations that these energies lack. r²SCAN+rVV10's mean errors, with their shares of the enthalpies' mean size, were 0.17 eV (5%) for 19 sublimations of halides, 0.10 eV (9%) for 13 gaseous dimers and adducts, 0.31 eV (33%) for 9 gas reactions that each exchange two to four F for Cl (half of it from InF₃ alone) and 0.33 eV (35%) for 4 reactions that form gaseous acetylacetonates. In the first two groups its values mostly lie above the enthalpies. On r²SCAN+rVV10's structures the four shares were 4, 8, 50 and 52% in HSE06-D3(BJ); 11, 10, 39 and 46% in rev-vdW-DF2; 43, 42, 41 and 53% in RPBE; 4, 5, 35 and 24% in ωB97M-V.", "Energies are electronic ones, extrapolated to no smearing, with no zero-point, thermal or entropy terms and no spin–orbit coupling. They hold for this slab and coverage, and the slab's size wasn't varied for this case.", "These are differences between minima. No barrier was calculated, nor any decomposition of the ligands, and each gas is the one written molecule, though some would condense or form larger ones."], "doubts": ["Some of these results are doubtful; see the notes after them."], "values": [{"quantity": "energy to take up the last ligand", "definition": "[the surface with 2 Cl and 1 py on its Ni atom and 2 H on its O atoms] + pyridine → [the surface with 2 Cl and 2 py on its Ni atom and 2 H on its O atoms]", "eV": {"r²SCAN+rVV10": -0.71, "HSE06-D3(BJ)": -0.53, "rev-vdW-DF2": -0.68, "RPBE": 0.06}, "agreement": "The 3 methods with dispersion agree on the sign, and span 0.18 eV, or 25% of r²SCAN+rVV10's value. RPBE, without dispersion, has the opposite sign to r²SCAN+rVV10."}, {"quantity": "energy for the atom to leave with its ligands", "definition": "[the surface with 2 Cl and 2 py on its Ni atom and 2 H on its O atoms] → [the surface without its Ni atom and with 2 H in its place] + NiCl₂(py)₂", "eV": {"r²SCAN+rVV10": 2.7, "HSE06-D3(BJ)": 2.55, "rev-vdW-DF2": 2.31, "RPBE": -0.06}, "agreement": "The 3 methods with dispersion agree on the sign, and span 0.39 eV, or 14% of r²SCAN+rVV10's value. RPBE, without dispersion, has the opposite sign to r²SCAN+rVV10."}, {"quantity": "energy of the whole removal from this site", "definition": "[the starting surface] + 2 HCl + 2 pyridine → [the surface without its Ni atom and with 2 H in its place] + NiCl₂(py)₂", "eV": {"r²SCAN+rVV10": -2.04, "HSE06-D3(BJ)": -1.92, "rev-vdW-DF2": -2.02, "RPBE": -1.55, "ωB97M-V": -1.82}, "agreement": "The 4 methods with dispersion agree on the sign, and span 0.22 eV, or 11% of r²SCAN+rVV10's value. RPBE, without dispersion, has the same sign as r²SCAN+rVV10."}, {"quantity": "energy of the whole removal from the bulk crystal", "definition": "[one Ni atom's share of the bulk crystal] + 2 HCl + 2 pyridine → NiCl₂(py)₂ + H₂O", "eV": {"r²SCAN+rVV10": -1.62, "HSE06-D3(BJ)": -1.71, "rev-vdW-DF2": -1.69, "RPBE": -1.85, "ωB97M-V": -1.57}, "agreement": "The 4 methods with dispersion agree on the sign, and span 0.14 eV, or 9% of r²SCAN+rVV10's value. RPBE, without dispersion, has the same sign as r²SCAN+rVV10."}], "notes": ["With 2 Cl and 2 py, a form with a ligand on a neighbouring atom may lie lower.", "With 2 Cl and 2 py, the Ni atom has moved 3.4 Å from its site, and is already partly removed.", "For NiCl₂(py)₂, a form whose total moment is 2 μB smaller lies only 0.20 eV higher in r²SCAN+rVV10. The other methods didn't calculate it.", "HSE06-D3(BJ)'s values are less sure, since the program warned of the starting surface, the surface with 2 Cl and 1 py on its Ni atom and 2 H on its O atoms, the surface with 2 Cl and 2 py on its Ni atom and 2 H on its O atoms and the surface without its Ni atom and with 2 H in its place (dispersion reference change).", "D3's coefficients for Ni switch near these structures, by a step of about 0.08 eV for each such atom, so HSE06-D3(BJ)'s values, and any that build on them, are less sure."], "states": {"about": "All of these are r²SCAN+rVV10's, unless a key names another method. An atom's number is its place in the cell, and a bonded neighbour is any atom within about 1.3 times the sum of the covalent radii. Atoms' moments are Hirshfeld's. A slab's gap and edges are those of the whole thin slab at its k-points, surface states and underside included, so they aren't the material's own. Where a molecule has no bound empty level, its LUMO is a state of its box. The dipole is the whole cell's, and is positive where its positive end is on top. Numbers differ from state to state. Positions are those of the reacting atom, its ligands and their bonded neighbours, or of the atoms around a vacancy, with the vacuum along +z.", "each": [{"state": "the starting surface", "formula": "Ni₈₀O₈₀", "bonded_neighbours_Å": {"Ni76": "O123 2.05, O131 2.07, O142 2.07, O139 2.08, O138 2.08"}, "bonds_that_tie_it_to_the_surface_Å": {"Ni76": [2.05, 2.07, 2.07, 2.08, 2.08]}, "bader_charges_e": {"Ni76": 1.24}, "moments_muB": {"cell": 0.0, "Ni76": -1.6, "sizes on the other Ni": "1.55 to 1.60"}, "gap_eV": {"r²SCAN+rVV10": 1.92, "HSE06-D3(BJ)": 3.71}, "band_edges_from_the_vacuum_eV": {"r²SCAN+rVV10": {"highest_filled": -4.81, "lowest_empty": -2.89}, "HSE06-D3(BJ)": {"highest_filled": -5.58, "lowest_empty": -1.87}}, "dipole_e_Å": 0.0, "positions_Å": "Ni76 4.41 7.27 14.25; O123 4.41 7.30 12.20; O131 2.94 5.81 14.26; O138 2.94 8.74 14.26; O139 5.88 8.74 14.26; O142 5.88 5.81 14.26"}, {"state": "the surface with 2 Cl and 1 py on its Ni atom and 2 H on its O atoms", "formula": "Ni₈₀C₅H₇NO₈₀Cl₂", "other_starts_relaxed_by_dft_lie_higher_by_eV": [0.0, 0.0, 0.05], "bonded_neighbours_Å": {"Ni76": "N165 2.04, O131 2.04, O138 2.05, Cl161 2.40, Cl163 2.41", "H162": "O142 0.98", "H164": "O139 0.98"}, "bonds_that_tie_it_to_the_surface_Å": {"Ni76": [2.04, 2.05]}, "ligands'_bonds_to_metal_atoms_Å": ["Cl: Cl161–Ni54 2.55, Cl161–Ni76 2.40", "Cl: Cl163–Ni71 2.55, Cl163–Ni76 2.41", "py: N165–Ni76 2.04"], "rise_from_its_starting_place_Å": 1.31, "bader_charges_e": {"Ni76": 1.17, "Cl161": -0.67, "Cl163": -0.67, "N165": -1.32, "sum over the ligands": -1.22}, "moments_muB": {"cell": 0.0, "Ni76": -1.59, "sizes on the other Ni": "1.55 to 1.61"}, "gap_eV": {"r²SCAN+rVV10": 1.51, "HSE06-D3(BJ)": 3.08}, "dipole_e_Å": 0.06}, {"state": "the surface with 2 Cl and 2 py on its Ni atom and 2 H on its O atoms", "formula": "Ni₈₀C₁₀H₁₂N₂O₈₀Cl₂", "other_starts_relaxed_by_dft_lie_higher_by_eV": [0.0, 0.01, 0.02, 0.36], "bonded_neighbours_Å": {"Ni76": "O131 2.04, N165 2.05, N176 2.11, Cl164 2.33, Cl161 2.33", "H162": "O142 0.97", "H163": "O138 0.97"}, "bonds_that_tie_it_to_the_surface_Å": {"Ni76": [2.04]}, "ligands'_bonds_to_metal_atoms_Å": ["Cl: Cl161–Ni54 2.35, Cl161–Ni76 2.33", "Cl: Cl164–Ni66 2.36, Cl164–Ni76 2.33", "py: N165–Ni76 2.05", "py: N176–Ni76 2.11"], "rise_from_its_starting_place_Å": 2.34, "bader_charges_e": {"Ni76": 1.16, "Cl161": -0.66, "Cl164": -0.66, "N165": -1.32, "N176": -1.28, "sum over the ligands": -1.16}, "moments_muB": {"cell": 0.0, "Ni76": -1.59, "sizes on the other Ni": "1.54 to 1.61"}, "gap_eV": {"r²SCAN+rVV10": 0.92, "HSE06-D3(BJ)": 2.35}, "band_edges_from_the_vacuum_eV": {"r²SCAN+rVV10": {"highest_filled": -3.27, "lowest_empty": -2.35}, "HSE06-D3(BJ)": {"highest_filled": -4.09, "lowest_empty": -1.74}}, "dipole_e_Å": 1.1, "positions_Å": "Ni54 4.38 4.24 14.34; Ni66 1.36 7.25 14.34; Ni76 2.65 5.53 16.59; O131 2.81 5.69 14.56; O138 2.97 8.86 14.27; O142 5.98 5.85 14.27; Cl161 4.58 4.22 16.67; H162 5.30 6.31 14.79; H163 3.39 8.19 14.83; Cl164 1.39 7.49 16.68; N165 1.19 4.11 16.82; C166 1.52 2.81 16.97; C167 0.56 1.83 17.18; C168 -0.78 2.19 17.25; C169 -1.11 3.53 17.12; C170 -0.11 4.46 16.90; H171 2.57 2.59 16.89; H172 0.88 0.79 17.27; H173 -1.54 1.44 17.40; H174 -2.14 3.86 17.17; H175 -0.32 5.51 16.77; N176 2.90 5.82 18.67; C177 4.10 6.11 19.19; C178 4.28 6.44 20.52; C179 3.17 6.47 21.36; C180 1.93 6.17 20.82; C181 1.84 5.87 19.48; H182 4.94 6.05 18.50; H183 5.27 6.68 20.89; H184 3.28 6.72 22.41; H185 1.03 6.18 21.43; H186 0.88 5.66 19.01"}, {"state": "pyridine", "formula": "C₅H₅N", "bader_charges_e": {"N1": -1.24}}, {"state": "the surface without its Ni atom and with 2 H in its place", "formula": "Ni₇₉H₂O₈₀", "other_starts_relaxed_by_dft_lie_higher_by_eV": [0.19], "bonded_neighbours_Å": {"H160": "O138 0.97", "H161": "O130 0.97", "O130": "H161 0.97, Ni52 2.09, Ni53 2.14, Ni66 2.16, Ni54 2.16", "O138": "H160 0.97, Ni73 2.09, Ni72 2.13, Ni71 2.15, Ni77 2.18", "O122": "Ni45 1.98, Ni52 2.02, Ni73 2.02, Ni70 2.05, Ni76 2.05", "O141": "Ni59 1.97, Ni77 2.04, Ni70 2.04, Ni54 2.04", "O137": "Ni78 1.96, Ni71 2.04, Ni76 2.04, Ni66 2.04"}, "moments_muB": {"cell": 2.0, "sizes on the other Ni": "1.54 to 1.61"}, "gap_eV": {"r²SCAN+rVV10": 1.74, "HSE06-D3(BJ)": 3.6}, "dipole_e_Å": 0.1, "positions_Å": "O122 4.41 7.29 12.10; O130 2.94 5.82 14.30; O137 2.82 8.86 14.29; O138 5.87 8.75 14.29; O141 5.99 5.70 14.28; H160 5.27 8.11 14.70; H161 3.56 6.43 14.72"}, {"state": "NiCl₂(py)₂", "formula": "NiC₁₀H₁₀N₂Cl₂", "other_starts_relaxed_by_dft_lie_higher_by_eV": [0.2], "bonded_neighbours_Å": {"Ni1": "N15 2.00, N4 2.00, Cl2 2.20, Cl3 2.20"}, "bader_charges_e": {"Ni1": 1.14, "Cl2": -0.69, "Cl3": -0.69, "N4": -1.3, "N15": -1.3}, "moments_muB": {"molecule": 2.0, "Ni1": 1.66}, "homo_lumo_gap_eV": {"r²SCAN+rVV10": 2.26, "HSE06-D3(BJ)": 4.11}, "positions_Å": "Ni1 10.87 7.80 8.20; Cl2 12.45 8.55 6.87; Cl3 9.52 6.07 8.43; N4 9.61 9.35 8.35; C5 9.89 10.53 7.77; C6 9.04 11.62 7.88; C7 7.88 11.49 8.63; C8 7.60 10.28 9.23; C9 8.49 9.23 9.07; H10 10.81 10.56 7.20; H11 9.30 12.55 7.39; H12 7.20 12.33 8.74; H13 6.70 10.13 9.82; H14 8.31 8.25 9.49; N15 11.70 7.97 10.01; C16 11.34 7.17 11.03; C17 11.89 7.30 12.29; C18 12.84 8.28 12.52; C19 13.21 9.11 11.47; C20 12.63 8.92 10.23; H21 10.60 6.42 10.79; H22 11.57 6.63 13.08; H23 13.29 8.41 13.50; H24 13.96 9.89 11.59; H25 12.89 9.51 9.36"}, {"state": "HCl", "formula": "HCl", "bonded_neighbours_Å": {"H1": "Cl2 1.28"}, "bader_charges_e": {"H1": 0.29, "Cl2": -0.29}}, {"state": "H₂O", "formula": "H₂O", "bonded_neighbours_Å": {"H1": "O2 0.96"}, "bader_charges_e": {"H1": 0.57, "O2": -1.14}}]}, "notes_on_the_results": {"doubts": ["The relaxation of NiCl₂(py)₂ ran out of steps, with a largest force of 0.04 eV/Å."]}, "run_times": ["r²SCAN+rVV10 relaxation in our DFT code, with the learned potential PET-MAD choosing the steps, 14 runs (160 to 186 atoms): 328 to 1,997 s each on 16 vCPUs (AMD EPYC, Intel Xeon).", "r²SCAN+rVV10 single point in our DFT code, with a search for lower electronic states, 14 runs (160 to 186 atoms): 174 to 1,319 s each on 16 vCPUs (AMD EPYC, AMD EPYC 9755, Intel Xeon, Intel Xeon 6975P-C).", "search for low forms with the learned potential PET-MAD and D3(BJ), 22 runs (161 to 188 atoms): 1,103 to 4,915 s each on 16 vCPUs (AMD EPYC, Intel Xeon).", "search for low forms with the learned potential PET-MAD and D3(BJ) (160 atoms): 2,071 s on 32 vCPUs (AMD EPYC).", "rev-vdW-DF2 single point in our DFT code, with a search for lower electronic states, 5 runs (160 to 186 atoms): 80 to 242 s each on 16 vCPUs (AMD EPYC, AMD EPYC 9755, Intel Xeon).", "RPBE single point in our DFT code, with a search for lower electronic states, 5 runs (160 to 186 atoms): 66 to 222 s each on 16 vCPUs (AMD EPYC, AMD EPYC 9755, Intel Xeon).", "HSE06-D3(BJ) single point in our DFT code, with a search for lower electronic states, 2 runs (160 to 161 atoms): 31 to 34 s each on one H200.", "ωB97M-V single point in our DFT code, with a search for lower electronic states, 2 runs (160 to 161 atoms): 80 to 82 s each on one H200.", "anneals by molecular dynamics, and relaxations with a learned potential, and not DFT, 4 runs (161 to 186 atoms): 120 to 157 s each on one shared H100.", "HSE06-D3(BJ) single point in our DFT code, with a search for lower electronic states, 3 runs (161 to 186 atoms): 36 to 48 s each on one H100.", "ωB97M-V single point in our DFT code, with a search for lower electronic states, 2 runs (161 to 175 atoms): 92 to 109 s each on one H100.", "search for a molecule's low forms with the learned potential OrbMol-v2, 4 runs (2 to 25 atoms): 8 to 1,007 s each on 8 vCPUs (AMD EPYC, Intel Xeon).", "r²SCAN+rVV10 relaxation of a molecule in our DFT code, with the learned potential OrbMol-v2 choosing the steps, 5 runs (2 to 25 atoms): 13 to 1,419 s each on 16 vCPUs (AMD EPYC).", "r²SCAN+rVV10 single point of a molecule in our DFT code, with a search for lower electronic states, 3 runs (2 to 11 atoms): 32 to 74 s each on 8 vCPUs (AMD EPYC).", "rev-vdW-DF2 single point of a molecule in our DFT code, with a search for lower electronic states, 3 runs (2 to 11 atoms): 18 to 30 s each on 8 vCPUs (AMD EPYC).", "RPBE single point of a molecule in our DFT code, with a search for lower electronic states, 3 runs (2 to 11 atoms): 9 to 16 s each on 8 vCPUs (AMD EPYC).", "HSE06-D3(BJ) single point of a molecule in our DFT code, with a search for lower electronic states, 3 runs (2 to 11 atoms): 17 to 37 s each on 8 vCPUs (AMD EPYC).", "ωB97M-V single point of a molecule in our DFT code, with a search for lower electronic states, 3 runs (2 to 11 atoms): 60 to 92 s each on 8 vCPUs (AMD EPYC).", "r²SCAN+rVV10 single point of a molecule in our DFT code, with a search for lower electronic states, 2 runs (25 atoms): 103 to 122 s each on 16 vCPUs (AMD EPYC).", "rev-vdW-DF2 single point of a molecule in our DFT code, with a search for lower electronic states (25 atoms): 73 s on 16 vCPUs (AMD EPYC).", "RPBE single point of a molecule in our DFT code, with a search for lower electronic states (25 atoms): 47 s on 16 vCPUs (AMD EPYC).", "HSE06-D3(BJ) single point of a molecule in our DFT code, with a search for lower electronic states (25 atoms): 21 s on one H100.", "ωB97M-V single point of a molecule in our DFT code, with a search for lower electronic states (25 atoms): 56 s on one H100.", "r²SCAN+rVV10 single point of the bulk crystal in our DFT code, with a search for lower electronic states (4 atoms): 8 s on 16 vCPUs (AMD EPYC).", "rev-vdW-DF2 single point of the bulk crystal in our DFT code, with a search for lower electronic states (4 atoms): 5 s on 16 vCPUs (AMD EPYC).", "RPBE single point of the bulk crystal in our DFT code, with a search for lower electronic states (4 atoms): 6 s on 16 vCPUs (AMD EPYC).", "HSE06-D3(BJ) single point of the bulk crystal in our DFT code, with a search for lower electronic states (4 atoms): 15 s on one H100.", "ωB97M-V single point of the bulk crystal in our DFT code, with a search for lower electronic states (4 atoms): 19 s on one H100."]}